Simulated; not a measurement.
{"fragment": "SiClF2", "formula": "SiClF2", "face": "NbSi₂(10-12)", "about": "Part of a network of reactions for the thermal atomic layer deposition of NbSi2 on itself. The slab was cut from the crystal at rev-vdW-DF2's lattice (a = 4.810, c = 6.607 Å), and is 7.6 Å thick, with its lowest 52% of atoms held and Si outermost. In rev-vdW-DF2 it had the lowest surface energy, by only 1 to 3%, of 24 endings of 6 low-index faces that aren't polar, each in its smallest cell, at chemical potentials midway between those of the film's equilibria with its two neighbouring solids. In rev-vdW-DF2's tests of this slab with Cl, CO and an adatom, a finer k-mesh than the energies' moved an energy of adsorption by up to 0.006 eV (0.5%), a wider cell (where the site was the same) by 0.01 eV (1.0%), and more held layers by 0.03 eV (2.5%), where the percentages are of those energies' mean size.", "method": "Plane-wave PAW DFT. rev-vdW-DF2 made the structures and vibrations, from starts that learned potentials proposed, and r²SCAN+rVV10, optB88-vdW and RPBE are single points on those structures. optB88-vdW is close kin to rev-vdW-DF2, so their agreement shows little, and RPBE has no dispersion, so it binds large fragments too weakly. A star marks what is adsorbed. Each fragment is alone in its cell on a clean face, where a film that grows is crowded and rough. Energies are electronic, with no zero-point energy unless they say so. The slab is Nb27Si60, with its lowest 45 atoms held, in a cell of 1.53 nm² by 22.5 Å, with a dipole correction. Its k-mesh is 2×2 shifted for structures and 3×3 shifted for energies, which are extrapolated from a Gaussian smearing of 0.2 eV. Each energy had a search for lower electronic states. rev-vdW-DF2's also tested for a magnet, and the other methods have spin only where it found one. Free molecules and solids were relaxed in rev-vdW-DF2 too, in cells and meshes of their own, and each method has one cutoff for them and the slab. Atoms count as bonded within 1.22 times the sum of their covalent radii plus 0.1 Å, and hollows of different stacking aren't told apart. Wavenumbers are with the slab held still, so by the reduced mass the stretch of a bond to one of its atoms is too low, by up to about half where that atom is much the lighter.", "search": "The learned potential PET-MAD relaxed 112 starts, which were made by docking it at random sites. It then tried 64 changes to the lowest. Another learned potential relaxed 144 more starts. DFT relaxed 5 of the proposed structures.", "known_errors": ["Against 9 binding energies of H, O and small molecules on Ru, Rh and Ir, derived from measurements, the mean absolute error was 0.33 eV (29% of the mean size) in rev-vdW-DF2, 0.49 (43%) in r²SCAN+rVV10, 0.33 (29%) in optB88-vdW and 0.29 (25%) in RPBE. In rev-vdW-DF2, all of them were too strong. RPBE's error is mostly that of NH₃ and two alkanes, which it binds too weakly or not at all. In rev-vdW-DF2, 7 differences between them of over 0.2 eV (0.61 on average) were 25% off, and 100% had the right sign. So rev-vdW-DF2 missed our pass mark (0.2 eV and 25%, with differences under 50% off and 85% right in sign). Trends between faces are barely tested. No measured case had a halogen, a precursor or a large ligand, or was on Mo or a compound.", "A random 75 early fragments were searched again, about three times as hard and from another seed. In rev-vdW-DF2 that found a state over 0.1 eV lower (3% of a mean formation energy) in 6 of them, by at most 0.8 eV. The larger ones among them had had about 50 to 65 starts on PET-MAD, where later ones have 112."], "first_starts_that_became_something_else_on_PET-MAD": {"SiF2* + Cl*": 11, "SiClF* + F*": 2}, "formation_energy_eV": {"reaction": "2 HF(g) + SiH4(g) + HCl(g) → SiClF2* + 3.5 H2(g)", "rev-vdW-DF2": -4.07, "r²SCAN+rVV10": -4.21, "optB88-vdW": -4.18, "RPBE": -2.98, "range": "1.23 eV, 32% of their mean size (0.14 eV without RPBE)", "signs": "agree"}, "in_rev-vdW-DF2": {"bonded": "Si to 1 Nb; Cl to 1 Nb", "bonds_to_the_slab_Å": {"Si2–Nb(s)": [2.6], "Cl4–Nb(s)": [2.85]}, "own_bonds_Å": {"F1–Si2": 1.62, "Si2–F3": 1.62, "Si2–Cl4": 2.22}, "bader_charge_e": -0.53, "bader_charges_e": {"F1": -0.86, "Si2": 1.9, "F3": -0.86, "Cl4": -0.71}, "work_function_eV": {"clean": 4.98, "with_it": 5.34}, "d_band_centre_of_the_bonded_atoms_when_clean_eV": 0.62, "largest_move_of_a_slab_atom_Å": 0.17, "wavenumbers_cm-1": "50 62 69 126 139 161 198 247 351 372 791 821", "poses_and_their_eV_above_it_on_the_structures_mesh": [["Si to 1 Nb; Cl to 1 Nb", 0.0], ["Si to 1 Nb", 0.06], ["Si to 1 Nb; Cl to 1 Nb", 0.1], ["Si to 1 Nb and 1 Si; Cl to 1 Nb", 0.27]], "structure_Å": "F1 0.00 0.00 2.77; Si2 -1.14 -0.51 1.74; F3 -2.02 -1.45 2.73; Cl4 -2.45 1.29 1.67; Nb(s) -0.56 -1.11 -0.72; Nb(s) -1.98 1.80 -1.09"}, "run_times": ["a search for a fragment's poses with the learned potential PET-MAD (91 atoms): 627 s on 16 vCPUs (AMD EPYC).", "relaxations with a learned potential, and not DFT (91 atoms): 24 s on one shared H100.", "rev-vdW-DF2 relaxation of a slab, 6 runs (87 to 91 atoms): 33 to 172 s each on 16 vCPUs (AMD EPYC).", "rev-vdW-DF2 single point on a slab, with a search for lower electronic states, 4 runs (87 to 91 atoms): 16 to 289 s each on 16 vCPUs (AMD EPYC).", "r²SCAN+rVV10 single point on a slab, with a search for lower electronic states, 2 runs (87 to 91 atoms): 126 to 185 s each on 16 vCPUs (AMD EPYC).", "optB88-vdW single point on a slab, with a search for lower electronic states, 2 runs (87 to 91 atoms): 36 to 54 s each on 16 vCPUs (AMD EPYC).", "RPBE single point on a slab, with a search for lower electronic states, 2 runs (87 to 91 atoms): 31 to 36 s each on 16 vCPUs (AMD EPYC).", "rev-vdW-DF2 force constants of an adsorbate by finite differences in the DFT code (91 atoms): 432 s on 16 vCPUs (AMD EPYC)."]}